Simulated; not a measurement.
{"formula": "Sr2ScWO6", "space_group": "P2_1/c", "property": "relaxed structure and formation energy", "method": {"name": "r²SCAN+U (U = 3 eV on W)", "program": "dft", "known_error": "On oxides and halides with a U in our tests, it missed measured formation enthalpies by 0.03 eV per atom and volumes by 1% on average. Its competing phases and elements may have used any of our builds. Put on one zero, their energies agreed within 0.13 meV per atom in nine of ten, but about one magnetic run in fifty ended in another state."}, "notes": ["DFT took every step of the relaxation. No distortion of lower symmetry was looked for, except any that an order of spins or orbitals brings, so the crystal may be unstable against one.", "The values with spin–orbit coupling rest on a further run, with no atom moved and the spins started along c. All the others leave it out.", "The energies of the metals with a U, and of O₂, F₂ and Cl₂, each have a shift that is fitted to measured formation enthalpies.", "A label such as O1 counts that element's sites, in the structure's order.", "The formation energy is relative to fcc Sr (ferromagnetic in r²SCAN, unlike the real metal; the moments lower that metal by about 8 meV per Sr atom), hcp Sc (ferromagnetic in r²SCAN, unlike the real metal; the moments lower that metal by about 40 meV per Sc atom), W's fitted energy and O₂'s fitted energy.", "Its gap is called direct or indirect in the zone of the magnetic cell, which is twice as large as the crystal's primitive cell and folds its bands.", "The formation energy isn't corrected for spin–orbit coupling.", "The gap in r²SCAN+U may be too narrow, but a U on Mo or W can also open a gap in a crystal that is really a metal.", "The magnetic orders were compared without spin–orbit coupling, which is strong on W, and can change which is lowest.", "r²SCAN+U can choose the wrong magnetic order, or give one to a crystal that really has none.", "A U can give moments to a compound with one d electron that really has none, as it does the metal SrVO₃, and VO₂, whose ions really pair."], "caution": "Some of these results are doubtful; see the notes after them.", "structure": {"cell": {"a": 5.67, "b": 5.654, "c": 9.85, "beta": 124.75}, "sites": [["Sr", "4e", 0.2462, 0.0214, 0.7479], ["Sc", "2a", 0, 0, 0], ["W", "2d", 0.5, 0, 0.5], ["O", "4e", 0.1945, 0.2144, 0.4722], ["O", "4e", 0.268, 0.7323, 0.4734], ["O", "4e", 0.3064, 0.0082, 0.2546]], "relaxed_in": "r²SCAN+U (U = 3 eV on W)", "before_relaxation": {"source": "a calculated one from the Alexandria database", "space_group": "P-1", "cell": {"a": 5.737, "b": 5.755, "c": 8.199, "alpha": 89.91, "beta": 89.81, "gamma": 89.93}, "sites": [["Sr", "2i", 0.0005, 0.523, 0.2412], ["Sr", "2i", 0.4949, 0.0293, 0.2412], ["Sc", "1a", 0, 0, 0], ["Sc", "1h", 0.5, 0.5, 0.5], ["W", "1b", 0, 0, 0.5], ["W", "1e", 0.5, 0.5, 0], ["O", "2i", 0.0587, 0.0078, 0.7356], ["O", "2i", 0.2028, 0.2707, 0.4698], ["O", "2i", 0.2171, 0.2843, 0.0269], ["O", "2i", 0.2692, 0.7956, 0.4679], ["O", "2i", 0.2853, 0.7821, 0.0312], ["O", "2i", 0.4397, 0.5154, 0.7445]]}}, "values": {"formation_energy_eV_per_atom": -3.183, "energy_above_hull_meV_per_atom": 0, "band_gap_eV": 1.18, "gap_is_direct": false, "least_direct_gap_eV": 1.23, "density_g_per_cm3": 6.4, "volume_Å3_per_atom": 12.97, "magnetic_order": "antiferromagnetic", "kind_of_order_is_decided_in_this_method": true, "net_moment_μB_per_formula_unit": 0.0, "band_gap_with_spin_orbit_eV": 1.16, "dimensions_of_bonding": 3, "is_polar": false, "nearest_neighbours_Å": {"W–O": 1.92, "Sc–O": 2.06, "Sr–O": 2.56}, "neighbours": {"Sr": "10 O at 2.56 to 3.12 Å [2 more O at 3.22 to 3.27 Å]", "Sc": "6 O (2 at 2.06, 2 at 2.08 and 2 at 2.13 Å) [ScO₆ octahedron]", "W": "6 O (2 at 1.92, 2 at 2.00 and 2 at 2.01 Å) [WO₆ octahedron]", "O1": "1 W at 2.00 Å, 1 Sc at 2.06 Å (W–O–Sc 161°) and 3 Sr (1 at 2.56, 1 at 2.78 and 1 at 2.82 Å)", "O2": "1 W at 1.92 Å, 1 Sc at 2.13 Å (W–O–Sc 161°) and 3 Sr (1 at 2.59 and 2 at 2.82 Å)", "O3": "1 W at 2.01 Å, 1 Sc at 2.08 Å (W–O–Sc 163°) and 4 Sr (2 at 2.56 to 2.68 and 2 at 3.01 to 3.12 Å)"}, "shortest_distances_of_other_pairs_Å": {"Sr–Sc": 3.37, "Sr–W": 3.39, "Sr–Sr": 3.99}, "lowest_mixture_of_other_formulas": [{"formula": "Sr2WO5", "space_group": "C2/m", "share_of_atoms": 0.667, "formation_energy_eV_per_atom": -2.944, "structure_is_from": "our own calculations"}, {"formula": "SrSc2O4", "space_group": "Pnma", "share_of_atoms": 0.233, "formation_energy_eV_per_atom": -3.732, "structure_is_from": "the Materials Project"}, {"formula": "Sc2O3", "space_group": "Ia-3", "share_of_atoms": 0.083, "formation_energy_eV_per_atom": -3.946, "structure_is_from": "the Materials Project"}, {"formula": "W", "share_of_atoms": 0.017}], "energy_above_that_mixture_meV_per_atom": -21}, "notes_on_the_results": {"notes": ["The hull is built from a list of measured and predicted phases of these elements, in the same method. Most of those were relaxed by a learned potential and then loosely by DFT, which in a few left the potential's cell as it was. Where a further search of such a phase's structure and magnetic order ended lower and lowers the hull, that result counts.", "The crystal's relaxation began in space group P-1 with 20 atoms in the primitive cell, and ended within 0.03 Å of the higher symmetry of space group P2_1/c.", "Through its 10 O, Sr shares faces with 2 Sr, 2 Sc and 2 W, edges with 4 Sr, 2 Sc and 2 W, and corners with 8 Sr. Through its 6 O, Sc shares faces with 4 Sr, edges with 4 Sr, and corners with 6 W. Through its 6 O, W shares faces with 4 Sr, edges with 4 Sr, and corners with 6 Sc.", "Another structure of this formula, one from Alexandria in space group P-1, lies 4 meV per atom above the crystal, which counts as a tie, and has nearly the same volume.", "The lowest calculated mixture of competing phases rests on the fitted energy of W, with which that metal's compounds are usually off by 0.1 eV for each of its atoms, and seldom by over 0.3. Alloys and other metal-rich compounds of W are left out in r²SCAN+U, and one of them might lower the mixture.", "Relaxing the crystal in its magnetic order failed or led to another order, so its structure is not its own minimum.", "Occupations of the d shells' natural orbitals, out of 1 for each spin, with U = 3 eV on W: W, majority 0.96, 0.38, 0.36, 0.32, 0.30 and minority 0.36, 0.35, 0.28, 0.27, 0.23.", "The electrons with a U may settle in several states, and this is the lowest that a search found in this cell."]}, "run_times": {"relaxation_and_ground_state": ["The learned potential PET-MAD, first guess at the structure, which DFT may not use (20 atoms): 16 s on 4 vCPUs (AMD EPYC).", "r²SCAN+U single point, 35 runs (spin-polarised): from 10 s (20 atoms, 36 k-points) to 95 s (40 atoms, 80 k-points) on 16 vCPUs (AMD EPYC), summing to 16 min.", "r²SCAN+U single point, 3 runs (20 atoms, light settings): from 14 s (48 k-points) to 32 s (48 k-points, spin-polarised) on 4 vCPUs (AMD EPYC), summing to 64 s.", "r²SCAN+U search for the lowest filling of the orbitals, 2 runs (20 atoms, spin-polarised, light settings): 2.5 min (8 k-points) and 2.7 min (12 k-points) on 4 vCPUs (AMD EPYC).", "r²SCAN+U search for the lowest filling of the orbitals, 2 runs (40 atoms, spin-polarised, light settings): 29 s (8 k-points) and 88 s (9 k-points) on 16 vCPUs (AMD EPYC).", "r²SCAN+U relaxation, 9 runs: from 50 s (20 atoms, 150 k-points, 8 steps) to 2.5 min (40 atoms, 36 k-points, spin-polarised, 9 steps) on 16 vCPUs (AMD EPYC), summing to 11 min.", "r²SCAN+U single point, 4 runs (spin-polarised, light settings): from 23 s (20 atoms, 48 k-points) to 41 s (40 atoms, 12 k-points) on 16 vCPUs (AMD EPYC), summing to 2.0 min.", "r²SCAN+U single point, 2 runs (40 atoms, 80 k-points, spin-polarised): 4.8 min each on 32 vCPUs (AMD EPYC).", "r²SCAN+U relaxation (40 atoms, 16 k-points, spin-polarised, 15 steps): 35 min on 16 vCPUs (AMD EPYC).", "r²SCAN+U relaxation (40 atoms, 36 k-points, spin-polarised, 8 steps): 17 min on 32 vCPUs (AMD EPYC).", "r²SCAN+U single point with band energies, 4 runs (40 atoms, spin-polarised): from 21 s (12 k-points, bands at 15 k-points) to 77 s (80 k-points, bands at 73 k-points) on 16 vCPUs (AMD EPYC), summing to 3.4 min.", "r²SCAN+U+SOC single point with band energies (40 atoms, 12 k-points, bands at 15 k-points): 86 s on 16 vCPUs (AMD EPYC).", "Together these used 34 vCPU-hours."]}}